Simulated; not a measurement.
{"conductor": "Ta (bcc)", "space_group": "Im-3m (229)", "shape": "a free-standing (110) film", "atoms_in_the_bare_cut's_repeat": "Ta6", "nominal_thickness_nm_at_r²SCAN's_lattice": 1.4, "series": ["The (110) films of Ta (bcc)"], "about": "The ballistic conductance counts the channels that are open along the current, with the atoms at rest. It's the most that this perfect periodic structure could pass, with ideal contacts, and isn't a resistivity: a real line conducts far less once it's longer than a mean free path, and roughness can scatter its surface's states most.", "method": "Plane-wave PAW DFT in VASP, in r²SCAN, PBEsol, RPBE and PBEsol+SOC, at 450 eV, with the datasets Ta_pv, about 15 Å of vacuum and no dipole correction. The structure is r²SCAN's, and in PBEsol and RPBE it's scaled evenly to that method's own bulk volume, without being relaxed again. PBEsol+SOC adds spin–orbit coupling to PBEsol's converged potential, without further self-consistency. The self-consistent run, which gives the work function, has a Gaussian smearing of 0.06 eV, and k-points that span 60 Å or more. In its fixed potential we took the bands and their slopes at 2296 k-points in r²SCAN, on a mesh that is 3 times as fine near the Fermi level. Our own script then continued each level linearly across its cell of that mesh, found the chemical potential at 300 K, and averaged the number of open channels over the electrons' energies. The bulk's values are calculated likewise, along the same direction. The nominal thickness is that of a layer that holds the conductor's atoms at the bulk's mean volume for an atom. The excess energy is at 0 K, over as much of the bulk crystal as its atoms make. 1 fΩ m² is 10⁻¹⁵ Ω m², and one quantum is 77.5 µS.", "structure_found_by": "It's a flat cut through the crystal. It keeps r²SCAN's bulk lattice along its plane, in the shortest repeat. PBEsol relaxed all its atoms, both as cut and from a shaken start with no symmetry. The shaken one ended no lower, to within 4 meV, so r²SCAN then relaxed the other. Longer repeats and other packings weren't searched, so it needn't be the lowest form, and a real film might reconstruct or break up. r²SCAN's relaxation has 0.1 eV of smearing, and k-points that span 40 Å or more. With those it also tried a start with parallel moments and one with mixed signs. No moment of 0.1 μB stayed that lowers the cell by 3 meV, so the final runs start with no spin.", "tests": "Our sums gave free electrons' exact conductance within 1% in one, two and three dimensions, but they can miscount at a node or a small gap, usually upwards, unless the mesh there is very fine. Several metals' bulk conductances are within about 1% of those that a second code, our DFT code, gave by another method, and CoSi's and CuAl2's within 3%. A finer mesh moved most tested bulks' by at most about 1%. In seven films, of Cu, Ru, Mo, NiAl, MoP, CoSi and NbAs, a cutoff of 600 eV, 5 Å more vacuum, denser k-points or a finer mesh for the bands moved r²SCAN's conductance by at most 1.1%, its excess energy by 0.4% and its work function by 0.03 eV (0.7%). ", "lab_check": "The conductance hasn't been checked against measurements. The work functions missed our check, on 24 clean faces of ten elements, in films of 1.5 nm or more, against Derry, Kern and Worth's recommended values (as arXiv:1902.07811 quotes them). On average r²SCAN's were 0.28 eV (5.9%) off, PBEsol's 0.20 eV (4.2%) and RPBE's 0.41 eV (8.7%), mostly too low, where our mark was 5%. Their changes between faces were 38 to 43% off, against a mark of 35%, though about 89% had the right sign.", "results": {"r²SCAN": {"ballistic_conductance_along": {"[1-1-1]": {"in_quanta_of_2e2_over_h_per_nm_of_width": 24.5, "per_area_of_the_cross_section_per_fOhm_m2": 1.35, "the_bulk's_per_fOhm_m2": 1.71, "over_the_bulk's": 0.793, "quanta_with_the_chemical_potential_shifted_by_eV": {"-0.2": 25.4, "-0.1": 24.6, "+0.1": 24.2, "+0.2": 23.1}, "conductivity_over_the_bulk's_if_all_states_had_one_lifetime": 0.627}, "[001]": {"in_quanta_of_2e2_over_h_per_nm_of_width": 29.6, "per_area_of_the_cross_section_per_fOhm_m2": 1.63, "the_bulk's_per_fOhm_m2": 1.76, "over_the_bulk's": 0.926, "quanta_with_the_chemical_potential_shifted_by_eV": {"-0.2": 30.1, "-0.1": 29.4, "+0.1": 29.5, "+0.2": 27.8}, "conductivity_over_the_bulk's_if_all_states_had_one_lifetime": 0.857}}, "density_of_states_at_the_chemical_potential_per_eV_and_atom_of_the_conductor": 1.19, "the_bulk's_density_of_states": 1.22, "work_function_eV": 4.81, "excess_energy_eV_per_atom": 0.411, "excess_energy_per_nominal_surface_J_m2": 2.55}, "PBEsol": {"lengths_scaled_by": 0.992, "ballistic_conductance_along": {"[1-1-1]": {"in_quanta_of_2e2_over_h_per_nm_of_width": 24.7, "per_area_of_the_cross_section_per_fOhm_m2": 1.38, "the_bulk's_per_fOhm_m2": 1.8, "over_the_bulk's": 0.764, "quanta_with_the_chemical_potential_shifted_by_eV": {"-0.2": 25.9, "-0.1": 24.9, "+0.1": 24.6, "+0.2": 24.1}, "conductivity_over_the_bulk's_if_all_states_had_one_lifetime": 0.599}, "[001]": {"in_quanta_of_2e2_over_h_per_nm_of_width": 30.3, "per_area_of_the_cross_section_per_fOhm_m2": 1.69, "the_bulk's_per_fOhm_m2": 1.85, "over_the_bulk's": 0.912, "quanta_with_the_chemical_potential_shifted_by_eV": {"-0.2": 31.1, "-0.1": 30.1, "+0.1": 29.9, "+0.2": 28.1}, "conductivity_over_the_bulk's_if_all_states_had_one_lifetime": 0.826}}, "density_of_states_at_the_chemical_potential_per_eV_and_atom_of_the_conductor": 1.26, "the_bulk's_density_of_states": 1.26, "work_function_eV": 4.81, "excess_energy_eV_per_atom": 0.41, "excess_energy_per_nominal_surface_J_m2": 2.59}, "RPBE": {"lengths_scaled_by": 1.0092, "ballistic_conductance_along": {"[1-1-1]": {"in_quanta_of_2e2_over_h_per_nm_of_width": 24.4, "per_area_of_the_cross_section_per_fOhm_m2": 1.33, "the_bulk's_per_fOhm_m2": 1.69, "over_the_bulk's": 0.789, "quanta_with_the_chemical_potential_shifted_by_eV": {"-0.2": 25.5, "-0.1": 24.5, "+0.1": 24.1, "+0.2": 22.8}, "conductivity_over_the_bulk's_if_all_states_had_one_lifetime": 0.62}, "[001]": {"in_quanta_of_2e2_over_h_per_nm_of_width": 29.4, "per_area_of_the_cross_section_per_fOhm_m2": 1.61, "the_bulk's_per_fOhm_m2": 1.74, "over_the_bulk's": 0.924, "quanta_with_the_chemical_potential_shifted_by_eV": {"-0.2": 30.1, "-0.1": 29.4, "+0.1": 29.2, "+0.2": 27.1}, "conductivity_over_the_bulk's_if_all_states_had_one_lifetime": 0.846}}, "density_of_states_at_the_chemical_potential_per_eV_and_atom_of_the_conductor": 1.32, "the_bulk's_density_of_states": 1.33, "work_function_eV": 4.58, "excess_energy_eV_per_atom": 0.365, "excess_energy_per_nominal_surface_J_m2": 2.22}, "PBEsol+SOC": {"lengths_scaled_by": 0.992, "ballistic_conductance_along": {"[1-1-1]": {"in_quanta_of_2e2_over_h_per_nm_of_width": 23.7, "per_area_of_the_cross_section_per_fOhm_m2": 1.32, "the_bulk's_per_fOhm_m2": 1.81, "over_the_bulk's": 0.728, "quanta_with_the_chemical_potential_shifted_by_eV": {"-0.2": 25.5, "-0.1": 24.2, "+0.1": 23.8, "+0.2": 22.9}, "conductivity_over_the_bulk's_if_all_states_had_one_lifetime": 0.555}, "[001]": {"in_quanta_of_2e2_over_h_per_nm_of_width": 30.1, "per_area_of_the_cross_section_per_fOhm_m2": 1.68, "the_bulk's_per_fOhm_m2": 1.86, "over_the_bulk's": 0.899, "quanta_with_the_chemical_potential_shifted_by_eV": {"-0.2": 31.5, "-0.1": 30.0, "+0.1": 29.6, "+0.2": 27.5}, "conductivity_over_the_bulk's_if_all_states_had_one_lifetime": 0.804}}, "density_of_states_at_the_chemical_potential_per_eV_and_atom_of_the_conductor": 1.28, "the_bulk's_density_of_states": 1.3}}, "agreement_on_the_conductance_per_area": {"[1-1-1]": {"range_across_methods_as_percent_of_their_mean": 4, "it_is": "below the bulk's in every method"}, "[001]": {"range_across_methods_as_percent_of_their_mean": 5, "it_is": "below the bulk's in every method"}}, "inside_the_film": {"about": "In r²SCAN. The shares of the conductance along [1-1-1] weigh each state by its projections on the atoms' spheres, which favour d orbitals.", "layers": 6, "spacings_of_the_top_layers_in_the_bulk_and_here_A": [[2.34, 2.23], [2.34, 2.34], [2.34, 2.339]], "percent_of_the_conductance_by_layer_from_the_top": [["Ta", 18.4], ["Ta", 14.3], ["Ta", 17.4], ["Ta", 17.4], ["Ta", 14.3], ["Ta", 18.4]]}, "structure_in_r²SCAN": {"repeat_A": [[2.8655, 0.0, 0.0], [-0.9551, 2.7016, 0.0]], "currents'_directions": {"[1-1-1]": [1.0, 0.0, 0.0], "[001]": [0.577, 0.816, 0.0]}, "atoms_A": [["Ta", 0.955, 1.351, 7.61], ["Ta", 0.0, 0.0, 9.841], ["Ta", 0.955, 1.351, 12.18], ["Ta", 0.0, 0.0, 14.52], ["Ta", 0.955, 1.351, 16.859], ["Ta", 0.0, 0.0, 19.09]]}, "run_times": ["r²SCAN relaxation of a bulk crystal, in VASP, 2 runs (1 atoms): 11 to 31 s each on 16 vCPUs (AMD EPYC, Intel Xeon).", "r²SCAN bands of a bulk crystal, in VASP (1 atoms): 319 s on 16 vCPUs (Intel Xeon).", "PBEsol relaxation of a bulk crystal, in VASP, 2 runs (1 atoms): 5 to 12 s each on 16 vCPUs (AMD EPYC, Intel Xeon).", "PBEsol bands of a bulk crystal, in VASP (1 atoms): 77 s on 16 vCPUs (AMD EPYC).", "RPBE relaxation of a bulk crystal, in VASP, 2 runs (1 atoms): 8 to 14 s each on 16 vCPUs (AMD EPYC).", "RPBE bands of a bulk crystal, in VASP (1 atoms): 88 s on 16 vCPUs (AMD EPYC).", "PBEsol bands with spin–orbit coupling of a bulk crystal, in VASP (1 atoms): 309 s on 16 vCPUs (Intel Xeon).", "PBEsol relaxation of a film, in VASP, 2 runs (6 atoms): 182 to 239 s each on 16 vCPUs (AMD EPYC).", "r²SCAN relaxation of a film, in VASP (6 atoms): 415 s on 16 vCPUs (AMD EPYC).", "r²SCAN single point of a film, in VASP, 2 runs (6 atoms): 984 to 1,399 s each on 16 vCPUs (Intel Xeon).", "r²SCAN bands of a film, in VASP (6 atoms): 4,288 s on 16 vCPUs (AMD EPYC).", "r²SCAN single point of a bulk crystal, in VASP (1 atoms): 79 s on 16 vCPUs (AMD EPYC).", "PBEsol bands of a film, in VASP (6 atoms): 1,692 s on 16 vCPUs (AMD EPYC).", "PBEsol single point of a bulk crystal, in VASP (1 atoms): 53 s on 16 vCPUs (AMD EPYC).", "RPBE bands of a film, in VASP (6 atoms): 1,492 s on 16 vCPUs (Intel Xeon).", "RPBE single point of a bulk crystal, in VASP (1 atoms): 39 s on 16 vCPUs (AMD EPYC).", "PBEsol bands with spin–orbit coupling of a film, in VASP (6 atoms): 11,435 s on 16 vCPUs (AMD EPYC)."]}